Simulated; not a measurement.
{"material": "amorphous In₉₂Sn₈ oxide", "nominal_atomic_percent": {"In": 36.22, "O": 60.63, "Sn": 3.15}, "how_its_cells_were_made": "The learned potential PET-MAD-S 1.6 cooled 6 melts of about 100 atoms (starting temperature 3100 to 3500 K) at 67 to 230 K/ps, with its pressure corrected to DFT's, to 45% of their starting temperature, and then to 300 K in a few ps. VASP, in r²SCAN+rVV10 without spin, then relaxed each glass's atoms and volume at 0 K. Springs kept the hot anions from pairing. So fast a quench leaves more disorder than a real glass has, and the composition may really crystallise or unmix.", "cell": "Number 5 of 6. One cell's values scatter about the glass's.", "atoms_in_the_cell": {"In": 36, "O": 60, "Sn": 3}, "structure": {"method": "A learned potential's quench, last relaxed in r²SCAN+rVV10 by our DFT code.", "cubic_cell_side_angstrom": 10.943, "positions_angstrom": {"In": [[10.12, 4.5, 0.65], [5.99, 3.36, 7.38], [2.33, 10.21, 9.77], [6.72, 9.73, 2.33], [5.33, 3.74, 4.34], [0.23, 0.3, 7.02], [10.91, 7.91, 6.42], [8.16, 7.02, 1.58], [3.97, 4.93, 10.49], [0.1, 1.76, 2.12], [8.38, 1.42, 5.3], [10.25, 10.01, 0.37], [5.3, 7.2, 4.19], [4.11, 1.54, 1.78], [7.73, 9.31, 6.07], [8.08, 6.14, 6.74], [7.69, 2.12, 1.98], [2.77, 2.54, 7.49], [7.46, 9.63, 9.63], [2.87, 5.41, 5.71], [4.76, 7.29, 8.19], [2.75, 8.76, 5.59], [2.56, 4.77, 2.42], [0.01, 3.43, 5.68], [8.3, 4.55, 4.07], [1.58, 2.23, 10.46], [2.55, 9.7, 2.48], [0.1, 6.14, 3.91], [4.84, 7.88, 0.63], [10.01, 7.4, 9.34], [1.53, 7.45, 0.6], [2.54, 0.94, 4.57], [5.15, 10.61, 7.64], [5.37, 1.71, 10.01], [9.25, 2.05, 9.23], [5.48, 0.15, 4.52]], "O": [[3.51, 8.28, 3.68], [4.11, 5.36, 3.9], [1.48, 4.24, 7.03], [6.76, 0.29, 6.22], [10.02, 7.88, 4.53], [9.77, 1.87, 7.01], [4.64, 10.54, 2.62], [9.27, 2.51, 0.75], [0.32, 5.98, 10.52], [9.79, 0.19, 2.32], [0.27, 6.56, 7.9], [7.04, 6.1, 4.91], [6.24, 5.49, 7.69], [6.57, 0.41, 9.02], [4.36, 1.94, 3.99], [8.7, 5.9, 8.7], [8.81, 8.34, 10.73], [9.27, 10.92, 9.6], [0.51, 8.98, 1.93], [1.62, 0.97, 8.55], [9.5, 10.47, 5.34], [1.39, 1.79, 5.96], [5.51, 3.81, 9.78], [0.75, 0.55, 0.29], [3.4, 6.35, 0.92], [8.98, 8.11, 7.21], [9.43, 5.56, 2.56], [6.17, 7.43, 2.21], [6.37, 9.08, 4.51], [4.16, 3.81, 6.26], [2.13, 1.01, 2.56], [6.44, 8.79, 7.82], [1.4, 4.38, 4.29], [0.95, 3.46, 1.32], [0.63, 8.8, 10.05], [1.15, 6.23, 2.2], [3.82, 10.64, 5.82], [7.7, 3.27, 8.71], [6.06, 1.47, 0.97], [8.12, 5.31, 0.35], [1.19, 9.45, 7.03], [4.64, 1.76, 7.92], [6.82, 3.79, 2.85], [3.46, 1.04, 10.68], [1.53, 6.98, 5.36], [3.79, 3.57, 1.3], [2.61, 3.65, 9.4], [3.01, 6.16, 8.94], [10.84, 3.47, 9.57], [9.67, 2.67, 4.05], [9.69, 5.16, 5.57], [6.2, 9.44, 0.33], [4.16, 7.2, 6.18], [8.63, 8.87, 2.44], [5.65, 6.6, 10.06], [3.03, 9.03, 0.54], [7.06, 3.16, 5.56], [7.29, 0.68, 3.46], [1.3, 10.06, 4.31], [3.83, 9.28, 8.6]], "Sn": [[1.22, 5.11, 8.84], [10.27, 9.59, 3.54], [7.11, 5.11, 9.58]]}}, "density": {"method": "The volume that VASP's r²SCAN+rVV10 gave after the learned potential's quench.", "known_error": "It was 4% from the measured density (root mean square) in 45 oxide glasses and dense films.", "g_per_cm3": 6.9}, "thermal_conductivity": {"method": "Calculated by the harmonic theory of Allen and Feldman, in r²SCAN+rVV10 without spin, by our plane-wave PAW DFT code. That relaxed the cell's atoms again at its volume, to 0.003 eV/Å, and found its force constants by perturbation theory, at 500 eV and Γ. They were interpolated to 4×4×4 wavevectors, with the long-ranged forces of the Born charges. A mode's diffusivity sums its couplings to the others by the heat flux, and we gave that sum's delta function a Gaussian's standard deviation of 1 meV, which is four spacings of the lower half of the modes. The modes have Bose–Einstein statistics, and the structure is frozen at every temperature. Anharmonicity, the long free paths of sound waves, any electrons' heat and a film's interfaces are left out.", "known_error": "It usually reads low, and it failed its check on films. For about 55 bulk oxide glasses at room temperature, it gave a median 0.8 of the measured value, and 0.65 to 1.1 for eight in ten. About a quarter of those were measured as diffusivities, which we multiplied by our own heat capacities. For 19 oxide and nitride films the median was 0.8 too, but that range was 0.5 to 1.6, and it predicted the changes between one laboratory's films no better than assuming none. In–Zn and In–Ga–Zn oxides read 0.45 to 0.75, and no oxide of Hf or Zr could be checked. Other temperatures are nearly unchecked, and the cold values can be much lower still, as Si₃N₄'s was at 100 K.", "at_300_k_w_per_m_k": 0.817, "along_x_y_and_z_at_300_k_w_per_m_k": [0.859, 0.805, 0.788], "by_temperature_w_per_m_k": {"100 K": 0.457, "150 K": 0.605, "200 K": 0.705, "250 K": 0.772, "300 K": 0.817, "400 K": 0.87, "500 K": 0.898, "600 K": 0.915}}, "dielectric_response": {"method": "Perturbation theory in r²SCAN+rVV10 by our DFT code, on a shifted 2×2×2 mesh, with the ions' part from the harmonic modes at Γ. One soft mode can dominate that part in a cell.", "known_error": "These weren't themselves checked against measurements. In 356 oxide cells both constants were a median 2% above those of a method in VASP, whose static constant erred by about 25% against measured oxides. That one was 1.6 to 1.8 times too high for five of nine films with much La or Zr, and only 0.4 to 0.6 of the four highest measured constants, those of Nb₂O₅, SrTa₂O₆, LaLuO₃ and a bismuth borate.", "electronic_dielectric_constant": 4.55, "static_dielectric_constant": 15.3, "mean_born_charges_e": {"In": 3.26, "O": -2.16, "Sn": 4.09}}, "notes_on_the_results": {"remarks": ["2 of the 6 melts showed Bragg peaks at first, and ended amorphous only when cooled again, faster."]}, "run_times": ["r²SCAN+rVV10 relaxation, perturbation theory with a field and Allen–Feldman sums in our DFT code (99 atoms): 591 s on 16 vCPUs (AMD EPYC)."]}